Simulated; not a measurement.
{"material": "amorphous SiO₂/largely crystalline HfO₂ with an oxide layer of 50% Ge and 50% Ho", "family": "dipole layers between amorphous silica and largely crystalline hafnia", "design": {"dopant": "Ho", "codopant": "Ge", "share": 50}, "added_cations_1e14_per_cm2": {"Ge": 3.63, "Ho": 3.63}, "method": "Learned potentials made this structure. NEP89 quenched the two films, and PET-MAD relaxed them, and then, with every mass set to 25 u, melted the middle of the stack at 5000 K, held it at 3200 K for 4.5 ps, cooled it to 1400 K in 9 ps and then to 100 K, and relaxed it. r²SCAN in our DFT code at 500 eV (PAW, Γ point, dipole correction) then relaxed it for up to 12 steps, towards 0.12 eV/Å. Atoms tagged 0 stayed where the potentials put them, and those tagged 2 moved as one body. The undoped stacks' and crystalline oxides' values were calculated beforehand in our DFT code, with the same PAW files. A threshold shift is the vacuum step of a blank, which is the same stack with a layer of HfO₂, less this stack's. The learned potential is poor for open 4f shells, so it melted Y in place of Ho, and only the DFT relaxation tells the two apart. There Ho is trivalent, with its 4f electrons held in the core, so their levels are left out of the gap.", "check_against_measurements": "This method missed its check: for six elements, differences between mean shifts were 0.32 V off, where 0.25 was allowed and predicting no change gives 0.44. That supports a large change's direction, and not its size. The other quantities are unchecked. No measured shift was compared for Ge. No measured shift was compared for Ho.", "limits": "There is no silicon channel, gate metal or fixed charge, and the layer was put at the interface by hand. The potentials have no explicit long-range electrostatics. PET-MAD's energies favour large dipoles more than r²SCAN's do, so it probably exaggerates differences between layers. The slab's free faces can set its gap. The melt's height is fixed by an assumed volume for each oxide, which the added thickness mostly repeats.", "note": "This is one small glass. Its step scatters from glass to glass by 0.6 to 1.2 V, depending on the layer, so only the mean of many is a prediction. A state's shares are as our DFT code divides it among the atoms, and another division would give other shares.", "caution": "Some of these results are doubtful; see the notes after them.", "zero_of_the_shifts": "The blank only adds HfO₂ to HfO₂, which should shift nothing, yet its vacuum step lies 0.26 ± 0.05 V from that of the stack with no layer, for an unknown cause. So the zero of these shifts is unsure by about that much, and those from the blank were mostly more negative than the measured ones. This layer's mean shift is negative from the blank and positive from the stack with no layer, so the calculation doesn't show which way it moves a threshold.", "threshold_shift_of_all_cells_V": {"mean": -0.225, "standard_error": 0.069, "cells": 126, "mean_from_the_stack_with_no_layer": 0.033}, "r2SCAN": {"vacuum_step_hafnia_less_silica_eV": -2.802, "slab_gap_eV": 3.231, "highest_filled_state_shares": {"Si": 0.03, "O": 0.95, "Hf": 0.0, "Ge": 0.0, "Ho": 0.01}, "lowest_empty_state_shares": {"Si": 0.0, "O": 0.39, "Hf": 0.61, "Ge": 0.0, "Ho": 0.0}, "threshold_shift_V": 0.827, "largest_force_left_eV_per_angstrom": 0.113, "dopants": {"Ge": {"effective_coordination_number": 4.0, "oxygen_bond_angstrom": 1.763, "share_of_its_oxygens_on_Si": 0.13, "share_of_its_oxygens_on_Hf": 0.8}, "Ho": {"effective_coordination_number": 5.31, "oxygen_bond_angstrom": 2.24, "share_of_its_oxygens_on_Si": 0.29, "share_of_its_oxygens_on_Hf": 0.67}}, "Si_O_Si_bridges": 43, "oxygens_on_one_Si": 10, "O_O_bonds": 0}, "structure_from_the_learned_potentials": {"cell_angstrom": [10.5, 10.5, 29.0], "elements": "Si Si O O O Si O Si Si O O Si O O Si O O O O O O Si O O Si Si Si Si O O O Si O O O O Si O Si O O O O O Si O O O Si O O Si O Si O O Si O O O Si O Si O O O O O Si O Si O O O O Hf O Hf O Hf O O Hf O Hf Hf O O Hf O O O Hf O Hf O Hf O O O Hf O Hf O Hf Hf O Hf O O O O O O O O O O O O Hf O O O O Hf Hf O O Hf O O O Hf Hf Hf O Hf O O Hf O O O Ge O O Ho Ho O O Ho O Ge Ho O O Ge O Ge O O O O O O", "tags": "0110110001000111101101101011110110011101111111001001001110100000110001002121111122221222211212122111112211122121112121212212121212222122211122111111111111111111111111", "positions_angstrom": [[5.265, 9.789, 6.15], [7.59, 5.745, 9.216], [1.542, 8.832, 13.882], [4.364, 3.748, 6.555], [8.597, 5.152, 10.327], [2.707, 8.096, 14.807], [2.082, 4.79, 7.206], [4.171, 7.804, 8.164], [0.012, 1.104, 6.877], [1.896, 9.867, 11.39], [4.382, 6.175, 7.883], [0.307, 8.926, 5.886], [2.952, 1.602, 7.36], [8.332, 4.155, 13.529], [9.058, 9.19, 10.957], [7.38, 6.516, 12.632], [3.939, 5.676, 11.34], [5.263, 8.869, 7.528], [9.853, 2.789, 10.566], [10.18, 0.848, 15.185], [6.665, 4.502, 8.676], [3.779, 7.274, 11.227], [1.798, 2.935, 9.078], [0.81, 10.486, 5.989], [8.705, 1.731, 10.945], [8.231, 9.89, 6.123], [1.286, 8.737, 12.3], [6.692, 7.488, 11.547], [0.844, 3.179, 13.855], [0.184, 10.123, 17.998], [0.596, 0.721, 8.376], [4.541, 4.363, 12.071], [10.386, 4.861, 18.073], [3.448, 6.298, 5.515], [4.139, 8.991, 5.224], [7.552, 8.87, 11.559], [3.041, 0.504, 11.417], [7.349, 2.275, 10.201], [2.056, 1.378, 8.694], [2.234, 7.45, 11.793], [9.323, 8.219, 9.696], [2.135, 0.062, 16.57], [6.647, 6.804, 10.073], [3.264, 3.827, 12.983], [10.049, 4.384, 10.287], [2.245, 1.658, 12.232], [1.498, 8.148, 5.095], [10.365, 4.466, 8.682], [7.161, 5.203, 13.543], [6.758, 9.815, 5.464], [2.825, 8.132, 7.305], [6.162, 3.189, 9.591], [8.307, 6.558, 7.975], [2.994, 7.885, 5.698], [3.897, 7.931, 9.749], [3.053, 0.788, 9.809], [2.31, 2.56, 13.537], [8.932, 0.849, 6.514], [10.19, 8.709, 12.03], [9.318, 9.075, 5.197], [3.603, 5.219, 6.775], [0.397, 2.699, 6.767], [4.455, 2.186, 7.162], [5.073, 0.924, 6.325], [5.156, 3.503, 10.854], [0.565, 5.052, 11.291], [5.297, 2.321, 8.561], [10.45, 8.149, 7.304], [1.056, 3.74, 7.876], [0.004, 6.169, 14.572], [9.045, 8.014, 8.134], [8.076, 9.159, 7.556], [2.061, 5.693, 23.845], [3.955, 9.106, 14.95], [9.057, 5.692, 23.842], [5.423, 8.628, 18.561], [3.036, 1.904, 14.838], [4.03, 5.873, 19.797], [7.158, 9.652, 18.288], [7.246, 0.71, 19.68], [9.05, 2.883, 23.901], [2.056, 0.442, 23.851], [0.308, 1.734, 23.479], [0.312, 0.48, 21.896], [8.972, 3.277, 18.019], [9.063, 9.572, 22.382], [9.062, 0.444, 23.853], [0.307, 3.207, 22.093], [3.809, 6.982, 23.478], [7.398, 1.781, 17.75], [7.321, 4.698, 18.045], [5.558, 8.132, 23.905], [7.295, 5.634, 19.876], [5.554, 0.442, 23.838], [2.126, 8.888, 18.152], [7.316, 0.475, 21.895], [2.06, 4.32, 22.374], [5.57, 1.772, 19.834], [6.937, 5.806, 15.113], [1.931, 9.823, 20.048], [0.518, 6.253, 16.376], [4.202, 4.961, 18.011], [9.054, 4.318, 22.376], [7.295, 5.729, 21.895], [0.081, 5.896, 19.787], [3.824, 0.914, 19.725], [9.039, 4.483, 20.24], [5.552, 4.322, 22.378], [2.061, 2.884, 23.902], [8.826, 6.982, 19.801], [2.059, 8.134, 23.904], [5.724, 3.333, 16.012], [5.827, 7.042, 19.74], [5.514, 9.762, 20.269], [7.313, 8.453, 22.093], [9.044, 1.87, 19.618], [5.554, 5.69, 23.856], [6.11, 7.244, 17.029], [3.797, 0.473, 21.89], [0.658, 7.435, 18.566], [5.56, 9.564, 22.374], [5.551, 2.882, 23.902], [2.039, 1.959, 19.919], [3.81, 8.449, 22.085], [9.129, 9.914, 20.263], [3.804, 1.733, 23.471], [5.793, 5.067, 16.832], [3.806, 3.197, 22.077], [5.558, 4.594, 20.326], [7.308, 6.982, 23.48], [0.312, 8.453, 22.083], [0.313, 5.73, 21.891], [7.301, 3.202, 22.083], [0.324, 0.847, 19.826], [0.312, 6.986, 23.473], [2.06, 9.57, 22.376], [3.813, 5.726, 21.894], [9.221, 2.47, 14.211], [3.944, 9.996, 18.189], [5.266, 0.624, 15.968], [7.304, 1.736, 23.474], [9.064, 8.132, 23.905], [8.911, 3.24, 16.111], [2.079, 5.033, 19.988], [0.501, 0.79, 16.631], [9.057, 0.213, 10.439], [1.889, 7.895, 16.296], [5.6, 10.021, 13.862], [2.155, 3.701, 18.048], [5.698, 4.617, 13.16], [0.403, 2.155, 17.773], [1.435, 5.432, 13.2], [4.421, 0.182, 12.143], [6.628, 1.842, 16.162], [9.096, 8.62, 18.456], [3.569, 2.037, 17.741], [8.668, 1.579, 12.533], [7.406, 7.456, 15.757], [3.505, 7.584, 18.83], [3.598, 1.072, 16.287], [5.137, 7.866, 12.006], [1.845, 4.865, 16.337], [3.019, 6.64, 14.254], [7.098, 8.713, 14.69], [7.403, 1.364, 14.716], [8.917, 7.337, 16.636]]}, "structure_after_r2SCAN": {"cell_angstrom": [10.5, 10.5, 29.0], "elements": "Si Si O O O Si O Si Si O O Si O O Si O O O O O O Si O O Si Si Si Si O O O Si O O O O Si O Si O O O O O Si O O O Si O O Si O Si O O Si O O O Si O Si O O O O O Si O Si O O O O Hf O Hf O Hf O O Hf O Hf Hf O O Hf O O O Hf O Hf O Hf O O O Hf O Hf O Hf Hf O Hf O O O O O O O O O O O O Hf O O O O Hf Hf O O Hf O O O Hf Hf Hf O Hf O O Hf O O O Ge O O Ho Ho O O Ho O Ge Ho O O Ge O Ge O O O O O O", "tags": "0110110001000111101101101011110110011101111111001001001110100000110001002121111122221222211212122111112211122121112121212212121212222122211122111111111111111111111111", "positions_angstrom": [[5.265, 9.789, 6.15], [7.566, 5.764, 9.2], [1.572, 9.006, 13.78], [4.364, 3.748, 6.555], [8.579, 5.193, 10.319], [2.67, 8.274, 14.768], [2.082, 4.79, 7.206], [4.171, 7.804, 8.164], [0.012, 1.104, 6.877], [1.871, 9.84, 11.25], [4.382, 6.175, 7.883], [0.307, 8.926, 5.886], [2.952, 1.602, 7.36], [8.186, 4.29, 13.375], [9.022, 9.242, 10.904], [7.333, 6.656, 12.535], [3.811, 5.69, 11.258], [5.263, 8.869, 7.528], [9.837, 2.846, 10.62], [9.871, 0.97, 15.052], [6.665, 4.502, 8.676], [3.7, 7.296, 11.188], [1.789, 2.934, 9.082], [0.81, 10.486, 5.989], [8.69, 1.756, 10.883], [8.231, 9.89, 6.123], [1.227, 8.785, 12.229], [6.613, 7.598, 11.446], [0.717, 3.268, 13.763], [-0.139, 10.403, 17.848], [0.596, 0.721, 8.376], [4.447, 4.397, 11.985], [10.106, 5.146, 17.847], [3.448, 6.298, 5.515], [4.139, 8.991, 5.224], [7.483, 8.967, 11.418], [2.953, 0.526, 11.393], [7.344, 2.291, 10.15], [2.056, 1.378, 8.694], [2.161, 7.459, 11.803], [9.333, 8.228, 9.694], [1.811, 0.265, 16.436], [6.593, 6.838, 10.007], [3.17, 3.828, 12.882], [10.036, 4.434, 10.284], [2.069, 1.624, 12.205], [1.498, 8.148, 5.095], [10.365, 4.466, 8.682], [7.033, 5.358, 13.418], [6.758, 9.815, 5.464], [2.825, 8.132, 7.305], [6.152, 3.203, 9.569], [8.307, 6.558, 7.975], [2.994, 7.885, 5.698], [3.814, 7.959, 9.725], [3.078, 0.841, 9.811], [2.17, 2.597, 13.454], [8.932, 0.849, 6.514], [10.127, 8.8, 12.024], [9.318, 9.075, 5.197], [3.603, 5.219, 6.775], [0.397, 2.699, 6.767], [4.455, 2.186, 7.162], [5.073, 0.924, 6.325], [5.145, 3.526, 10.834], [0.546, 5.105, 11.3], [5.297, 2.321, 8.561], [10.45, 8.149, 7.304], [1.056, 3.74, 7.876], [-0.098, 6.44, 14.322], [9.045, 8.014, 8.134], [8.076, 9.159, 7.556], [1.742, 6.018, 23.618], [3.862, 9.335, 15.059], [8.738, 6.018, 23.615], [5.153, 8.934, 18.289], [2.889, 1.984, 14.772], [3.725, 6.191, 19.56], [6.887, 9.952, 18.081], [6.958, 1.016, 19.466], [8.731, 3.209, 23.674], [1.736, 0.768, 23.624], [-0.011, 2.06, 23.252], [-0.007, 0.806, 21.668], [8.672, 3.575, 17.83], [8.744, 9.897, 22.155], [8.742, 0.769, 23.626], [-0.012, 3.532, 21.866], [3.49, 7.308, 23.25], [7.112, 2.095, 17.604], [7.003, 4.986, 17.824], [5.239, 8.458, 23.677], [6.984, 5.945, 19.64], [5.235, 0.768, 23.611], [1.809, 9.168, 17.972], [6.997, 0.801, 21.668], [1.74, 4.646, 22.147], [5.275, 2.07, 19.662], [6.808, 5.996, 14.972], [1.665, 10.147, 19.851], [0.28, 6.52, 16.147], [3.874, 5.277, 17.782], [8.735, 4.643, 22.148], [6.976, 6.054, 21.668], [-0.227, 6.182, 19.554], [3.531, 1.224, 19.512], [8.722, 4.79, 20.016], [5.233, 4.648, 22.151], [1.742, 3.21, 23.675], [8.525, 7.28, 19.583], [1.74, 8.46, 23.676], [5.474, 3.629, 15.823], [5.538, 7.351, 19.472], [5.178, 10.057, 20.018], [6.994, 8.778, 21.865], [8.766, 2.191, 19.44], [5.235, 6.016, 23.629], [5.937, 7.523, 16.816], [3.478, 0.799, 21.663], [0.363, 7.749, 18.414], [5.24, 9.89, 22.147], [5.232, 3.208, 23.675], [1.734, 2.279, 19.741], [3.491, 8.775, 21.858], [8.805, 10.218, 20.052], [3.485, 2.059, 23.244], [5.475, 5.373, 16.589], [3.487, 3.522, 21.85], [5.242, 4.918, 20.104], [6.989, 7.308, 23.252], [-0.007, 8.778, 21.855], [-0.006, 6.056, 21.663], [6.982, 3.528, 21.856], [0.035, 1.172, 19.615], [-0.008, 7.312, 23.246], [1.741, 9.896, 22.149], [3.494, 6.052, 21.666], [9.065, 2.617, 14.035], [3.668, 10.328, 17.892], [5.117, 0.894, 15.924], [6.985, 2.062, 23.246], [8.745, 8.458, 23.678], [8.61, 3.403, 15.932], [1.772, 5.339, 19.753], [0.221, 1.047, 16.477], [9.087, 0.26, 10.375], [1.715, 8.076, 16.179], [5.5, 10.337, 13.899], [1.885, 3.972, 17.823], [5.564, 4.775, 13.08], [0.131, 2.434, 17.582], [1.436, 5.516, 13.174], [4.309, 0.251, 12.175], [6.415, 2.171, 15.985], [8.797, 8.903, 18.261], [3.266, 2.29, 17.585], [8.553, 1.577, 12.466], [7.247, 7.664, 15.545], [3.237, 7.934, 18.662], [3.395, 1.131, 16.255], [5.059, 7.886, 11.935], [1.54, 5.057, 16.077], [3.044, 6.804, 14.278], [6.97, 8.91, 14.465], [7.126, 1.602, 14.532], [8.752, 7.589, 16.44]]}, "notes_on_the_results": {"known_limit": "Where our DFT code holds a lanthanide's 4f shell in the core, it uses pslibrary's PAW files with an added f projector. That projector was set by agreement with VASP, so a repeat in VASP isn't wholly independent. "}, "run_times": ["melt and quench of 2 cells with the learned potential PET-MAD, 64 runs (166 atoms): 2,345 to 5,804 s each on 4 vCPUs (AMD EPYC, Intel Xeon).", "r²SCAN relaxation in our DFT code, 127 runs (166 atoms): 104 to 1,293 s each on 16 vCPUs (AMD EPYC, Intel Xeon).", "HSE06 single point in our DFT code, 4 runs (166 atoms): 643 to 992 s each on 16 vCPUs (AMD EPYC)."]}